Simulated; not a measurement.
{"material": "amorphous Mo₅₅B₁₇Ni₁₇Co₁₁", "nominal_atomic_percent": {"B": 17.0, "Co": 11.0, "Mo": 55.0, "Ni": 17.0}, "how_its_cells_were_made": "The learned potential PET-OMat-S 1.0 cooled 6 melts of about 100 atoms (starting temperature 3700 to 4100 K) at 100 to 110 K/ps, with its pressure corrected to DFT's, to 45% of their starting temperature, and then to 300 K in a few ps. VASP, in r²SCAN at one k-point, with collinear spin from a ferromagnetic start, then relaxed each glass's atoms and volume at 0 K. So fast a quench leaves more disorder than a real glass has, and the composition may really crystallise or unmix.", "cell": "Number 3 of 6. One cell's values scatter about the glass's.", "atoms_in_the_cell": {"B": 17, "Co": 11, "Mo": 55, "Ni": 17}, "structure": {"method": "A learned potential's quench, relaxed in r²SCAN by VASP.", "cubic_cell_side_angstrom": 10.818, "positions_angstrom": {"B": [[9.61, 10.33, 7.01], [4.26, 2.77, 1.67], [6.53, 10.44, 0.69], [8.48, 6.35, 0.5], [2.43, 3.85, 5.45], [9.71, 8.56, 7.62], [0.95, 5.57, 9.27], [6.71, 9.5, 10.04], [4.11, 6.58, 7.59], [5.26, 9.58, 7.45], [5.1, 4.49, 2.07], [7.18, 6.96, 5.0], [6.28, 4.21, 8.14], [0.14, 7.52, 6.64], [9.41, 3.45, 1.42], [3.09, 7.07, 1.28], [6.95, 2.68, 8.3]], "Co": [[3.25, 2.42, 10.74], [4.02, 6.32, 2.97], [2.15, 10.51, 5.26], [0.57, 4.22, 5.93], [8.26, 4.06, 7.57], [8.34, 5.4, 5.48], [2.22, 3.02, 7.24], [7.26, 5.73, 9.69], [5.15, 1.12, 0.87], [1.36, 10.71, 2.99], [10.03, 5.46, 1.76]], "Mo": [[1.67, 8.12, 5.08], [7.77, 1.73, 1.38], [8.51, 9.72, 2.67], [2.79, 4.32, 9.27], [8.43, 7.85, 9.41], [9.62, 6.04, 7.5], [8.41, 6.83, 3.06], [3.74, 0.87, 3.13], [7.59, 9.77, 7.9], [9.53, 2.92, 5.52], [1.47, 1.66, 9.24], [3.67, 3.65, 3.65], [8.44, 3.61, 10.1], [0.58, 3.78, 0.28], [6.58, 6.11, 7.07], [4.55, 9.95, 5.27], [1.42, 2.0, 4.51], [5.89, 8.02, 3.5], [5.99, 5.28, 4.13], [5.57, 7.89, 8.92], [7.02, 8.04, 1.01], [10.33, 10.16, 9.23], [1.63, 8.73, 0.87], [5.67, 3.51, 10.69], [4.34, 4.62, 6.44], [5.95, 0.81, 7.06], [6.61, 3.34, 5.84], [10.81, 3.74, 8.39], [9.94, 7.98, 0.75], [8.54, 3.88, 3.49], [0.76, 4.21, 3.26], [3.83, 1.97, 5.66], [3.24, 8.64, 7.32], [0.52, 1.1, 6.9], [8.92, 8.24, 5.52], [10.56, 6.19, 4.69], [2.62, 0.23, 0.76], [9.98, 1.6, 10.81], [9.06, 1.56, 8.27], [4.7, 10.66, 9.4], [10.31, 1.73, 2.72], [10.12, 10.66, 4.67], [0.57, 7.74, 8.94], [7.3, 4.82, 1.52], [10.81, 8.52, 3.17], [6.96, 1.08, 9.75], [3.08, 7.04, 9.78], [5.13, 6.29, 0.56], [2.17, 9.86, 9.34], [4.47, 9.1, 0.76], [6.04, 10.48, 2.81], [4.59, 2.61, 8.36], [3.25, 8.81, 3.12], [3.01, 4.67, 1.17], [1.87, 6.0, 7.16]], "Ni": [[1.98, 2.34, 1.99], [8.08, 1.33, 3.84], [4.95, 5.36, 8.99], [3.11, 0.5, 7.43], [8.47, 10.12, 0.1], [6.29, 8.35, 6.2], [6.07, 2.82, 2.81], [7.29, 10.06, 4.94], [5.9, 1.27, 4.64], [1.12, 6.28, 0.35], [10.62, 10.44, 1.19], [9.88, 5.75, 10.01], [2.38, 5.66, 4.69], [4.19, 7.13, 5.39], [1.57, 6.62, 2.66], [8.31, 0.87, 6.16], [0.65, 9.46, 6.93]]}}, "density": {"method": "The volume that VASP's r²SCAN gave after the learned potential's quench.", "known_error": "Against 31 measured amorphous metals it was 3% high on average, and its root-mean-square error in a change was 9%.", "g_per_cm3": 9.32}}